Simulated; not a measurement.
{"subject": "Segregation of Mo in place of Al to the Σ3 (111)[1-10] symmetric tilt boundary of IrAl (CsCl type)", "series": ["Guests in place of Al at the Σ3 (111)[1-10] symmetric tilt boundary of IrAl (CsCl type), in which the guest changes", "Mo in place of Al at the grain boundaries of IrAl (CsCl type), in which the boundary changes"], "method": "Plane-wave PAW r²SCAN, at a cutoff of 570 eV, with no spin–orbit coupling, zero-point energy or entropy. The periodic cell has 128 sites and one guest for every 0.62 nm² of the boundary, 8.5 Å from its images. Its size is fixed, and its second boundary, whose atoms are held, is 14.5 Å away. The learned potential PET-MAD proposed forms at the boundary from 24 starts. r²SCAN relaxed 2 of those forms, mostly the likeliest to be lowest. The perfect crystal, in a cell of 128 sites, was searched likewise. Throughout, the perfect crystal included, the guest replaces one Al atom. It may prefer another sort of site, which isn't compared here. A guest beside a vacancy wasn't tried, and a large one may lie lower there. Relaxations ran to 0.015 eV/Å, looser than the program's default, on 6 k-points with a Gaussian smearing of 0.25 eV. Each energy is a single point on 32 k-points, at a smearing of 0.15 eV, with a search for lower electronic states, extrapolated to no smearing. In those the program solves a few k-points and interpolates to the rest, which isn't its default, and the search's trials take a coarser mesh. The other cells' meshes are about as dense. The other methods are such single points on r²SCAN's lowest structures, scaled to their own volume of IrAl: PBEsol (330 eV, lengths × 0.9984) and RPBE (330 eV, lengths × 1.0128). Neighbours are an element's atoms up to 1.25 times as far as its nearest. A segregation energy is a form's energy less that of the guest's lowest form in the perfect crystal, so a negative one means that the boundary binds it. Whether the guest would dissolve or precipitate isn't tested.", "known_errors": "In our tests on 6 cases in conducting compounds, twice the area moved the lowest segregation energy by 0.03 eV on average (3% of the mean size, and at most 0.05 eV), and the change in the work of separation by 0.02 eV on average (2% of the mean size, and at most 0.03 eV). Harder searches on other potentials found a form over 0.05 eV lower, in the bulk or at the boundary, in 1 of 20 random cases, and on the faces in 1 of 20. The wider cells were of NiAl, RuAl and TiN, the searches were in those, ZrN and TaN, and neither had a silicide or an antisite. Perfect IrAl is barely stable against vacancies, and in r²SCAN slightly unstable. ", "lab_check": "Too few measurements could be compared to pass or fail our segregation energies in conducting compounds. Against the only one, a loosely measured free energy in NiAl, r²SCAN bound the guest too strongly, by 438% of the measured size.", "clean_boundary": {"method": "r²SCAN", "crystal": "CsCl type", "sigma": 3, "disorientation_deg": 60.0, "energy_J_m2": 1.556, "excess_volume_A": 0.63, "work_of_separation_J_m2": 3.53, "roomiest_hole_radius_A": 2.11, "roomiest_hole_radius_in_the_bulk_A": 1.67, "repeat_in_coincidence_cells": 1, "found_by": "A search of 949 trials on interatomic potentials, ranked by the learned PET-MAD, varied the grains' slide, the boundary's number of atoms and its repeat, at the crystal's composition. r²SCAN relaxed the lowest candidates, and this is the lowest of those that ended soundly, or the simplest that ties with it."}, "in_the_perfect_crystal": [{"form": "in place of Al", "r²SCAN": {"site_without_the_guest": {"neighbours": "8 Ir at a mean 2.59 Å and 6 Al at a mean 2.99 Å", "Voronoi_volume_A3": 13.4}, "guest_to_neighbours_A": {"Ir": [2.65, 2.65, 2.65, 2.65, 2.65, 2.65, 2.65, 2.65], "Al": [2.99, 2.99, 2.99, 2.99, 2.99, 2.99]}, "guest_Voronoi_volume_A3": 14.0, "largest_move_of_the_host_A": 0.06, "guest_Bader_charge_e": 0.9, "guest_Hirshfeld_moment_muB": 1.5}, "PBEsol": {"guest_Hirshfeld_moment_muB": 1.25}, "RPBE": {"guest_Hirshfeld_moment_muB": 1.4}}], "at_the_boundary": [{"form": "in place of Al, on the plane (the roomiest site)", "such_places_per_nm2": 6.44, "r²SCAN": {"site_without_the_guest": {"neighbours": "8 Ir at a mean 2.81 Å and 6 Al at a mean 3.13 Å", "Voronoi_volume_A3": 17.4}, "guest_to_neighbours_A": {"Ir": [2.73, 2.73, 2.73, 2.73, 2.73, 2.73, 2.95, 2.95], "Al": [3.14, 3.14, 3.14, 3.14, 3.14, 3.14]}, "guest_Voronoi_volume_A3": 17.1, "largest_move_of_the_host_A": 0.05, "guest_Bader_charge_e": 1.07, "guest_Hirshfeld_moment_muB": 0.0, "segregation_energy_eV": -2.37}, "PBEsol": {"guest_Hirshfeld_moment_muB": 0.0}, "RPBE": {"guest_Hirshfeld_moment_muB": 0.0}}, {"form": "in place of Al, 2.0 Å from the plane (the tightest site)", "such_places_per_nm2": 12.88, "r²SCAN": {"site_without_the_guest": {"neighbours": "7 Ir at a mean 2.61 Å and 6 Al at a mean 3.09 Å", "Voronoi_volume_A3": 15.2}, "guest_to_neighbours_A": {"Ir": [2.47, 2.47, 2.47, 2.71, 2.71, 2.72, 2.75], "Al": [3.11, 3.11, 3.11, 3.14, 3.14, 3.14, 3.84]}, "guest_Voronoi_volume_A3": 15.4, "largest_move_of_the_host_A": 0.1, "guest_Bader_charge_e": 1.14, "guest_Hirshfeld_moment_muB": 0.0, "segregation_energy_eV": -1.27}}], "lowest_form": {"segregation_energy_eV": {"r²SCAN": -2.37, "PBEsol": -2.47, "RPBE": -2.19}, "agreement": "The methods agree on the sign. In r²SCAN, PBEsol and RPBE the boundary binds the guest. They span 0.28 eV, or 11% of the largest."}, "cohesion": {"method": "The cell is parted at the weakest cut that was found for the clean boundary (others may be as weak) by 13 Å of vacuum, with a dipole correction, and relaxed. The change in the work of separation is the guest's energy on the faces less that in its lowest form at the boundary (Rice and Wang's measure), so a positive one strengthens it and a negative one embrittles it. This is ideal brittle parting, with no plasticity, and it matters only as far as the guest gathers there. r²SCAN relaxed 5 of the potential's forms on the faces.", "lab_check": "Too few measurements could be compared to pass or fail our changes to cohesion in conducting compounds. r²SCAN had the right sign for 0 of 2 guests that mechanical tests find to strengthen NiAl's boundaries, or for 2 of 2 with the guest left where the cut finds it. No other compound was checked.", "doubts": ["Some of these results are doubtful; see the notes after them."], "with_the_guest_in_its_lowest_form_on_or_just_under_either_face": {"form": "in place of Al, 1.3 Å beneath the outermost plane of a face that ends in Al", "r²SCAN": {"site_without_the_guest": {"neighbours": "7 Ir at a mean 2.64 Å and 6 Al at a mean 2.97 Å", "Voronoi_volume_A3": 15.3}, "guest_to_neighbours_A": {"Ir": [2.5, 2.5, 2.5, 2.77, 2.77, 2.77, 2.88], "Al": [2.85, 2.85, 2.85, 3.2, 3.2, 3.2]}, "guest_Voronoi_volume_A3": 16.3, "largest_move_of_the_host_A": 0.08, "guest_Bader_charge_e": 1.01, "guest_Hirshfeld_moment_muB": 0.0, "change_in_work_function_eV": -0.51, "segregation_energy_eV": -1.98}, "PBEsol": {"guest_Hirshfeld_moment_muB": 0.0}, "RPBE": {"guest_Hirshfeld_moment_muB": 0.0}, "change_in_work_of_separation_eV_per_guest": {"r²SCAN": 0.4, "PBEsol": 0.4, "RPBE": 0.35}, "at_this_coverage": {"r²SCAN": {"J_m2": 0.1, "percent_of_the_clean_work": 2.9}}, "agreement": "The methods agree on the sign. In r²SCAN, PBEsol and RPBE it raises the work of separation of the boundary. They span 0.05 eV, or 13% of the largest."}, "with_the_guest_left_where_that_cut_finds_it": {"form": "in place of Al, in the outermost plane of a face that ends in Al", "r²SCAN": {"site_without_the_guest": {"neighbours": "4 Ir at a mean 2.59 Å and 3 Al at a mean 2.85 Å"}, "guest_to_neighbours_A": {"Ir": [2.53, 2.54, 2.54, 2.57], "Al": [2.93, 2.93, 2.93]}, "largest_move_of_the_host_A": 0.08, "guest_Bader_charge_e": 0.92, "guest_Hirshfeld_moment_muB": 0.0, "change_in_work_function_eV": -0.82, "segregation_energy_eV": -0.89}, "PBEsol": {"guest_Hirshfeld_moment_muB": 0.0}, "RPBE": {"guest_Hirshfeld_moment_muB": 0.0}, "change_in_work_of_separation_eV_per_guest": {"r²SCAN": 1.48, "PBEsol": 1.6, "RPBE": 1.36}, "at_this_coverage": {"r²SCAN": {"J_m2": 0.38, "percent_of_the_clean_work": 10.8}}, "agreement": "The methods agree on the sign. In r²SCAN, PBEsol and RPBE it raises the work of this parting, which isn't the easiest. They span 0.24 eV, or 15% of the largest."}, "notes_on_the_results": {"doubts": ["So its faces are metastable, and the value of a guest that disturbs them is unsure by up to about 0.3 eV."]}}, "structure": {"about": "The lowest form at the boundary, relaxed in r²SCAN, in Å, from the guest outwards. The boundary is normal to z.", "cell": [[8.467, 0.0, 0.0], [4.234, 7.333, 0.0], [0.0, 0.0, 28.918]], "atoms": "Mo 0.00 0.00 0.00; Ir -2.08 1.20 1.30; Ir 0.00 -2.40 -1.30; Ir 0.00 -2.40 1.30; Ir -2.08 1.20 -1.30; Ir 2.08 1.20 1.30; Ir 2.08 1.20 -1.30; Ir 0.00 0.00 2.94; Ir 0.00 0.00 -2.95; Al -2.12 -1.23 1.96; Al -2.12 -1.23 -1.96; Al 2.13 -1.23 -1.96; Al 0.00 2.46 1.96; Al 0.00 2.46 -1.96; Al 2.13 -1.23 1.96; Al 4.24 0.03 0.00; Al 2.14 3.66 0.00; Al -2.11 1.22 3.79; Al 0.00 -2.44 -3.79; Al 0.00 -2.44 3.79; Al -2.12 1.22 -3.79; Al 2.12 1.22 -3.79; Al 2.12 1.22 3.79; Ir -4.23 -2.44 1.28; Ir -4.23 -2.44 -1.28; Ir 4.23 0.01 -2.95; Ir 2.13 3.66 2.95; Ir 2.13 3.66 -2.95; Ir 4.24 0.01 2.95; Al 4.23 2.45 -1.93; Al 4.24 2.44 1.93; Ir -2.11 -1.22 4.66; Ir -2.12 -1.22 -4.66; Ir 0.00 2.44 4.66; Ir 2.12 -1.22 -4.66; Ir 2.12 -1.22 4.66; Ir 0.00 2.44 -4.66; Al 0.00 0.00 5.49; Al 0.00 0.00 -5.49; Al -4.23 -2.44 3.78; Al -4.23 -2.44 -3.78; Ir 4.23 2.45 -4.66; Ir 4.24 2.44 4.66; Ir -2.12 1.22 6.38; Ir 2.12 1.22 -6.38; Ir 2.12 1.22 6.38; Ir 0.00 -2.44 -6.38; Ir 0.00 -2.45 6.38; Ir -2.12 1.22 -6.38; Al -4.23 0.00 5.48; Al -2.12 -3.67 5.48; Al 2.12 -3.67 -5.48; Al -2.12 -3.67 -5.48; Al 4.23 0.00 -5.48; Al 6.33 3.66 0.00; Al -2.12 -1.22 7.23; Al 0.00 2.45 7.23; Al 2.12 -1.22 -7.23; Al 2.12 -1.22 7.23; Al -2.12 -1.22 -7.23; Al 0.00 2.45 -7.23; Ir 6.34 3.66 -2.95; Ir 6.34 3.66 2.95; Ir -4.23 -2.44 6.37; Ir -4.23 -2.44 -6.37; Ir 0.00 0.00 8.08; Ir 0.00 0.00 -8.08; Al 4.23 2.44 -7.23; Al 4.23 2.44 7.23; Ir 4.23 0.00 -8.08; Ir 2.12 -3.67 -8.08; Ir 2.12 3.67 8.08; Ir -2.12 3.67 8.08; Ir -4.23 0.00 8.08; Ir -2.12 -3.67 -8.08; Al -6.35 -3.67 5.48; Al 2.12 1.22 8.97; Al 2.11 1.22 -8.97; Al -2.12 1.22 8.97; Al 0.00 -2.44 8.97; Al 0.00 -2.44 -8.97; Al -2.12 1.22 -8.97; Ir 2.11 -1.22 -9.80; Ir 0.00 2.44 9.80; Ir 2.12 -1.22 9.80; Ir 0.00 2.44 -9.80; Ir -2.12 -1.22 9.80; Ir -2.12 -1.22 -9.80; Al -4.23 -2.44 8.97; Al -4.24 -2.44 -8.97; Al 0.00 0.00 10.67; Al 0.00 0.00 -10.67; Ir 4.23 2.44 9.80; Ir 4.23 2.44 -9.80; Al 4.23 0.00 -10.67; Al 4.23 0.00 10.67; Al 2.11 3.67 10.67; Al 2.11 3.67 -10.67; Ir 2.11 1.22 11.49; Ir 2.11 1.22 -11.49; Ir 0.00 -2.45 11.49; Ir 0.00 -2.45 -11.49; Ir -2.12 1.22 11.49; Ir -2.12 1.22 -11.49; Ir -4.24 -2.45 11.49; Ir -4.24 -2.45 -11.49; Al 2.11 -1.22 12.50; Al 0.00 2.44 12.50; Al 2.11 -1.22 -12.50; Al 0.00 2.44 -12.50; Al -2.12 -1.22 12.50; Al -2.12 -1.22 -12.50; Al 6.35 3.67 -10.67; Al 6.35 3.67 10.67; Ir 0.00 0.00 -13.17; Ir 0.00 0.00 13.17; Al 4.23 2.44 12.50; Al 4.23 2.44 -12.50; Ir 4.23 0.00 -13.17; Ir 2.11 3.67 -13.17; Ir 4.23 0.00 13.17; Ir 2.11 3.67 13.17; Al 2.11 1.22 14.46; Al -2.12 1.22 14.46; Al 0.00 -2.45 14.46; Ir 6.35 3.67 -13.17; Ir 6.35 3.67 13.17; Al -4.24 -2.45 14.46"}, "run_times": ["relaxations with the learned potential PET-MAD, which propose the guest's sites, 3 runs (128 atoms): 43 to 71 s each on 16 vCPUs (AMD EPYC, Intel Xeon).", "r²SCAN relaxation, 7 runs (128 atoms): 139 to 477 s each on 8 vCPUs (AMD EPYC, Intel Xeon).", "r²SCAN single point, with a search for lower electronic states, in the DFT code, 2 runs (128 atoms): 34 to 38 s each on one H200.", "r²SCAN single point, with a search for lower electronic states, in the DFT code, 4 runs (128 atoms): 374 to 1,198 s each on 16 vCPUs (AMD EPYC, Intel Xeon, Intel Xeon 6975P-C).", "PBEsol stresses of the perfect crystal, for its lattice, in the DFT code (2 atoms): 8 s on 16 vCPUs (AMD EPYC).", "PBEsol single point, with a search for lower electronic states, in the DFT code, 2 runs (128 atoms): 207 to 280 s each on 16 vCPUs (AMD EPYC, Intel Xeon).", "PBEsol single point, with a search for lower electronic states, in the DFT code, 2 runs (128 atoms): 16 to 23 s each on one H200.", "RPBE stresses of the perfect crystal, for its lattice, in the DFT code (2 atoms): 8 s on 16 vCPUs (AMD EPYC).", "RPBE single point, with a search for lower electronic states, in the DFT code, 2 runs (128 atoms): 231 to 324 s each on 16 vCPUs (AMD EPYC 9755, Intel Xeon).", "RPBE single point, with a search for lower electronic states, in the DFT code, 2 runs (128 atoms): 22 to 29 s each on one H200.", "PBEsol single point, with a search for lower electronic states, in the DFT code, 3 runs (128 atoms): 19 to 30 s each on one H100.", "RPBE single point, with a search for lower electronic states, in the DFT code, 3 runs (128 atoms): 17 to 51 s each on one H100.", "r²SCAN relaxation, 3 runs (128 atoms): 13 to 17 s each on one H100.", "r²SCAN relaxation, 4 runs (128 atoms): 361 to 624 s each on 16 vCPUs (AMD EPYC, AMD EPYC 9755).", "r²SCAN single point, with a search for lower electronic states, in the DFT code, 3 runs (128 atoms): 57 to 78 s each on one H100."]}